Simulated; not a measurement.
{"formula": "Tl2Te3", "space_group": "Cc", "property": "relaxed structure and ground state", "method": {"name": "r²SCAN+D3", "program": "dft", "in_general": "The crystal is relaxed with density functional theory in a plane-wave PAW code, using r²SCAN+D3, with spin. That is r²SCAN, a meta-GGA functional, with the D3(BJ) correction for dispersion forces. DFT starts from a learned potential's guess (PET-MAD or PET-OMat) where that lies near the starting structure, and from the starting structure too where the guess goes far. A few collinear magnetic orders are tried wherever a moment survives, and the relaxation keeps the starting symmetry unless such an order lowers it. All this is at 0 K, for perfectly ordered crystals, without zero-point energy, spin–orbit coupling or a Hubbard U. D3 adds an attraction between pairs of atoms, whose strength goes by their elements and their numbers of neighbours. It is used with Becke–Johnson damping and without its three-body term. D4 has one, but its pair terms differ too, since they depend on charges and have other fitted numbers. In the binding between layers, chains or molecules, that difference outweighed the triples in about half of 38 crystals that we compared. For some elements the pairs' strength can change abruptly with the number of neighbours, which put steps of up to 75 meV per atom in the energies of their measured crystals as we scaled the cells. Such steps turned up with Cr, Mn, Fe, Co, Ni, Ge, Mo, Tc, Ru, Pd, In, Sn, W, Re, Tl and Pb, though seldom with some of them.", "caveats": ["Spin–orbit coupling, which is left out, may narrow or close this gap. In our tests on 202 insulators with thallium, pooled over methods from PBE and r²SCAN to hybrids and G₀W₀, it took 0.15 eV off the gap in the median, and up to 1.0."]}, "notes": ["The dispersion term of r²SCAN+D3 can change abruptly with an atom's number of neighbours. As we scaled measured crystals' cells, this put steps of up to 6 meV per atom in the energies of some with Tl. We didn't check this crystal or its elements' references for such a step. One could make its cell and energy wrong."], "caution": "Some of these results are doubtful; see the notes after them.", "values": {"volume_Å3_per_atom": 36.69, "density_g_per_cm3": 7.17, "formation_energy_eV_per_atom": -0.188, "band_gap_eV": 0.63, "least_direct_gap_eV": 0.81, "magnetic_order": "none"}, "structure": {"cell": {"a": 12.196, "b": 6.798, "c": 10.387, "beta": 121.56}, "sites": [["Tl", "4a", 0, 0.0149, 0], ["Tl", "4a", 0.0734, 0.4266, 0.7489], ["Te", "4a", 0.2703, 0.2349, 0.5331], ["Te", "4a", 0.2864, 0.352, 0.1447], ["Te", "4a", 0.3232, 0.0492, 0.8035]], "relaxed_in": "r²SCAN+D3", "starting_structure": "a calculated one from the Materials Project", "before_relaxation": {"space_group": "Cc", "cell": {"a": 12.097, "b": 6.817, "c": 10.457, "beta": 122.33}, "sites": [["Tl", "4a", 0, 0.005, 0], ["Tl", "4a", 0.0784, 0.4161, 0.7489], ["Te", "4a", 0.2714, 0.2302, 0.5261], ["Te", "4a", 0.2907, 0.3603, 0.1401], ["Te", "4a", 0.3293, 0.0441, 0.7971]]}}, "notes_on_the_results": {"notes": ["Relaxed Tl₂Te₃: space group Cc, 10 atoms in the primitive cell, 36.69 Å³ per atom, 7.17 g/cm³", "Neighbours: Tl1 has 7 Te at 3.34 to 3.79 Å and 1 Tl at 3.75 Å [1 more Te at 4.17 Å]. Tl2 has 8 Te at 3.48 to 3.99 Å and 1 Tl at 3.75 Å [1 more Te at 4.26 Å]. Te1 has 3 Te (1 at 2.83, 1 at 3.01 and 1 at 3.38 Å, the nearest two 96° apart) and 4 Tl at 3.45 to 3.80 Å. Te2 has 2 Te at 3.01 and 3.10 Å and 6 Tl at 3.34 to 3.79 Å. Te3 has 3 Te (1 at 2.83, 1 at 3.10 and 1 at 3.38 Å) and 5 Tl at 3.48 to 3.99 Å.", "DFT ends in this structure from the starting structure. From a learned potential's guess it ends instead in another form, with space group Immm and 35.75 Å³ per atom, which is 30 meV per atom lower.", "Written out, that form is {\"group\": \"Immm\", \"cell\": {\"a\": 4.309, \"b\": 8.343, \"c\": 9.943}, \"sites\": [[\"Tl\", \"4i\", 0, 0, 0.2936], [\"Te\", \"2b\", 0, 0.5, 0.5], [\"Te\", \"4g\", 0, 0.2582, 0]]}", "Neighbours in that form: Tl has 8 Te (4 at 3.60 and 4 at 3.63 Å). Te1 has 4 Te at 3.05 Å and 4 Tl at 3.63 Å. Te2 has 2 Te at 3.05 Å (90° apart) and 6 Tl (4 at 3.60 and 2 at 3.63 Å).", "What follows is of the first structure, and not of that form.", "Formation energy: −0.188 eV per atom, from hcp Tl (space group P6_3/mmc) and trigonal Te (space group P3_121).", "D3's coefficients for Tl aren't steady in this crystal. As its lengths go from 85% to 102%, their change moves D3's energy by 18.8 meV per atom, by the program s-dftd3. In our tests of HSE06+D3, crystals in which it moved by over 8 meV per atom typically came out 2% larger in volume than in r²SCAN+rVV10, and others 3% smaller. So this cell and its energy may be false.", "Magnetism: no moments survive from a start with parallel spins.", "Band gap (r²SCAN+D3): 0.63 eV, indirect, from a point near k = (0.38, 0, −0.55) to a point near k = (0, 0.43, 0). The least direct gap is 0.81 eV, at a point near k = (0.09, 0.54, 0). Spin–orbit coupling, which is left out, may narrow or close this gap. In our tests on 202 insulators with thallium, pooled over methods from PBE and r²SCAN to hybrids and G₀W₀, it took 0.15 eV off the gap in the median, and up to 1.0. Here k is in the reciprocal axes of the conventional cell."], "on_the_method": {"caveats": ["D3's coefficients for Tl aren't steady in this crystal. As its lengths go from 85% to 102%, their change moves D3's energy by 18.8 meV per atom, by the program s-dftd3. In our tests of HSE06+D3, crystals in which it moved by over 8 meV per atom typically came out 2% larger in volume than in r²SCAN+rVV10, and others 3% smaller. So this cell and its energy may be false.", "D3's coefficients change steeply with this crystal's size, which may have given it a false cell, energy, modulus or magnetic order."]}}, "run_times": {"this_calculation": ["r²SCAN+D3 single point, 4 runs (10 atoms): from 7 s (45 k-points, light settings) to 21 s (30 k-points, spin-polarised) on 4 vCPUs (AMD EPYC), summing to 59 s.", "r²SCAN+D3 relaxation, 6 runs (10 atoms): from 9 s (147 k-points, 2 steps) to 37 s (63 k-points, 23 steps) on 16 vCPUs, summing to 1.8 min.", "r²SCAN+D3 single point with band energies, 3 runs (10 atoms, 60 k-points): from 9 s (bands at 54 k-points) to 41 s (bands at 115 k-points) on 16 vCPUs, summing to 67 s.", "r²SCAN+D3 single point with band energies (10 atoms, 60 k-points, bands at 15 k-points): 13 s on 4 vCPUs (AMD EPYC).", "s-dftd3, D3 dispersion energies at several volumes (10 atoms): 1 s on 4 vCPUs (Intel Xeon).", "Together these used 52 vCPU-minutes."]}}